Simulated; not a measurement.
{"formula": "Cu5Zn7Ga", "space_group": "Imm2", "property": "relaxed structure and formation energy", "method": {"name": "r²SCAN", "program": "dft", "known_error": "On alloys and other crystals with few anions or none in our tests, it missed measured formation enthalpies by 0.05 eV per atom and volumes by 1.5% on average. Its competing phases and elements may have used any of our builds. Put on one zero, their energies agreed within 0.13 meV per atom in nine of ten, but about one magnetic run in fifty ended in another state."}, "notes": ["The hull is built from a list of measured and predicted phases of these elements, in the same method. Most of those were relaxed by a learned potential and then loosely by DFT, which in a few left the potential's cell as it was.", "In our tests the cohesive energies of 22 transition metals missed by 0.4 eV per atom on average, and a compound carries its elements' errors in proportion.", "The states at the Fermi level are averaged over about 0.1 eV.", "A label such as Cu1 counts that element's sites, in the structure's order.", "The formation energy is relative to fcc Cu, hcp Zn and α-Ga.", "Our list of phases has no other structure of this formula, so none was compared."], "values": {"formation_energy_eV_per_atom": -0.042, "energy_above_hull_meV_per_atom": 82, "cohesive_energy_eV_per_atom": 2.55, "band_gap_eV": 0.0, "states_at_fermi_level_per_eV_per_atom": 0.18, "unenhanced_sommerfeld_coefficient_mJ_per_K2_per_mol_of_atoms": 0.42, "density_g_per_cm3": 7.89, "volume_Å3_per_atom": 13.68, "magnetic_order": "none", "dimensions_of_bonding": 3, "is_polar": true, "nearest_neighbours_Å": {"Cu–Zn": 2.4, "Cu–Ga": 2.47, "Zn–Zn": 2.62}, "neighbours": {"Cu1": "2 Ga at 2.47 Å, 4 Cu at 2.47 Å and 4 Zn (2 at 2.56 and 2 at 2.60 Å)", "Cu2": "7 Zn at 2.40 to 2.74 Å, 3 Cu (1 at 2.41, 1 at 2.47 and 1 at 2.49 Å) and 1 Ga at 2.51 Å", "Zn1": "4 Cu at 2.40 Å and 8 Zn at 2.62 to 2.80 Å [icosahedron]", "Zn2": "9 Zn at 2.65 to 2.97 Å, 4 Cu at 2.74 Å and 1 Ga at 3.20 Å", "Zn3": "9 Zn at 2.65 to 2.99 Å, 4 Cu at 2.70 Å and 1 Ga at 2.78 Å", "Zn4 and Zn5": "5 Cu at 2.54 to 2.60 Å and 7 Zn at 2.62 to 2.99 Å", "Ga": "6 Cu (2 at 2.47 and 4 at 2.51 Å) and 2 Zn at 2.78 and 3.20 Å"}, "lowest_mixture_of_other_formulas": [{"formula": "Cu5Zn8", "space_group": "I-43m", "share_of_atoms": 0.756, "formation_energy_eV_per_atom": -0.126, "structure_is_from": "the Materials Project"}, {"formula": "Cu2ZnGa2", "space_group": "P-3m1", "share_of_atoms": 0.192, "formation_energy_eV_per_atom": -0.12, "structure_is_by_analogy": true}, {"formula": "Cu17Zn35", "space_group": "P1", "share_of_atoms": 0.051, "formation_energy_eV_per_atom": -0.115, "structure_is_from": "the Materials Project"}], "energy_above_that_mixture_meV_per_atom": 82}, "structure": {"cell": {"a": 4.9, "b": 8.412, "c": 8.628}, "sites": [["Cu", "2a", 0, 0, 0], ["Cu", "8e", 0.2455, 0.2565, 0.0029], ["Zn", "2a", 0, 0, 0.505], ["Zn", "2b", 0, 0.5, 0.1616], ["Zn", "2b", 0, 0.5, 0.8544], ["Zn", "4d", 0, 0.1726, 0.2498], ["Zn", "4d", 0, 0.1739, 0.7571], ["Ga", "2b", 0, 0.5, 0.5325]], "relaxed_in": "r²SCAN", "before_relaxation": {"source": "a calculated one from the Alexandria database", "space_group": "Cm", "cell": {"a": 9.869, "b": 8.722, "c": 4.968, "beta": 118.78}, "sites": [["Cu", "2a", 0, 0, 0], ["Cu", "4b", 0.0138, 0.2502, 0.2668], ["Cu", "4b", 0.0167, 0.2518, 0.768], ["Zn", "2a", 0.1049, 0, 0.6033], ["Zn", "2a", 0.4228, 0, 0.9284], ["Zn", "2a", 0.5354, 0, 0.537], ["Zn", "4b", 0.2605, 0.1581, 0.2612], ["Zn", "4b", 0.2688, 0.302, 0.7672], ["Ga", "2a", 0.7758, 0, 0.2711]]}}, "notes_on_the_results": {"notes": ["DFT reaches this structure both by itself and after a learned potential has taken the relaxation's first steps. No distortion of lower symmetry was looked for, except any that an order of spins or orbitals brings, so the crystal may be unstable against one.", "The crystal's relaxation began in space group Cm with 13 atoms in the primitive cell, and ended within 0.03 Å of the higher symmetry of space group Imm2.", "No lower state came from starting with parallel spins."]}, "run_times": {"relaxation_and_ground_state": ["The learned potential PET-MAD, first guess at the structure, which DFT may not use (13 atoms): 24 s on 4 vCPUs (AMD EPYC).", "r²SCAN single point, 3 runs (13 atoms): from 32 s (45 k-points, spin-polarised) to 47 s (48 k-points, spin-polarised) on 4 vCPUs (Intel Xeon), summing to 2.1 min.", "r²SCAN single point, 2 runs (13 atoms, 180 k-points, spin-polarised, light settings): 9 to 26 s each on 16 vCPUs.", "r²SCAN relaxation, 5 runs (13 atoms): from 18 s (90 k-points, 9 steps) to 2.8 min (245 k-points, 26 steps) on 16 vCPUs, summing to 8.9 min.", "r²SCAN single point with band energies (13 atoms, 256 k-points, bands at 374 k-points): 62 s on 16 vCPUs (Intel Xeon).", "Together these used 3.0 vCPU-hours."]}}